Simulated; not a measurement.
{"series": "Loss of SH from In(SH)Z2 as a radical, in the gas", "what_changes": "the ligand Z, which stays", "about": "These values are gathered from the members' own records, and the series may have further members that aren't given here. A pair of members is compared in the methods that have both. The methods disagree on it if two put it in opposite orders, each by more than any stated margin, and it's otherwise too close to tell if one is within that margin. Signs are counted likewise. A percentage is null where the mean size is within the margin. Agreement between methods doesn't show that they're right.", "quantities": [{"quantity": "the reaction's enthalpy at 298 K, in kJ/mol", "methods_and_checks": ["Single points, in Gaussian bases, on PBE0-D3(BJ) structures, with shared vibrational and spin–orbit terms. CCSD(T) is in a triple-zeta basis, with MP2's correction to quadruple zeta. A member may never have been made. The check that follows covers only the members that are marked as within it. On 36 measured main-group bond enthalpies (nearly all to H, halogens or alkyls, and none of them to Ga or In), ωB97M-V is off by a mean of 10 kJ/mol (3.1%), and passes the marks that were set beforehand."], "members": [{"member": "InH2(SH) (Z = H)", "ωB97M-V": 333.1, "PBE0-D3(BJ)": 327.9, "r²SCAN-D4": 323.7, "ωB97M(2)": 334.1, "CCSD(T)": 329.0}, {"member": "InMe2(SH) (Z = Me)", "ωB97M-V": 336.2, "PBE0-D3(BJ)": 330.2, "r²SCAN-D4": 325.0, "ωB97M(2)": 337.1, "CCSD(T)": 332.1}, {"member": "InCl2(SH) (Z = Cl)", "ωB97M-V": 295.1, "PBE0-D3(BJ)": 287.2, "r²SCAN-D4": 282.2, "ωB97M(2)": 296.5, "CCSD(T)": 290.7}, {"member": "In(SH)3 (Z = SH, sulfanyl)", "ωB97M-V": 303.3, "PBE0-D3(BJ)": 295.2, "r²SCAN-D4": 289.0, "ωB97M(2)": 304.5, "CCSD(T)": 297.5}], "agreement": {"margin": 4.0, "all methods": {"on_each_member's_sign": {"agree": 4, "disagree": 0}, "on_each_pair's_order": {"agree": 5, "disagree": 0, "too_close_to_tell": 1}}, "PBE0-D3(BJ) against ωB97M-V": {"on_each_member's_sign": {"agree": 4, "disagree": 0}, "on_each_pair's_order": {"agree": 5, "disagree": 0, "too_close_to_tell": 1}, "mean_difference": -6.8, "mean_absolute_difference_as_percent_of_the_mean_size": 2.1, "mean_absolute_difference_in_changes_between_members_as_percent_of_their_mean_size": 6.9}, "r²SCAN-D4 against ωB97M-V": {"on_each_member's_sign": {"agree": 4, "disagree": 0}, "on_each_pair's_order": {"agree": 5, "disagree": 0, "too_close_to_tell": 1}, "mean_difference": -12.0, "mean_absolute_difference_as_percent_of_the_mean_size": 3.8, "mean_absolute_difference_in_changes_between_members_as_percent_of_their_mean_size": 10.7}, "ωB97M(2) against ωB97M-V": {"on_each_member's_sign": {"agree": 4, "disagree": 0}, "on_each_pair's_order": {"agree": 5, "disagree": 0, "too_close_to_tell": 1}, "mean_difference": 1.12, "mean_absolute_difference_as_percent_of_the_mean_size": 0.4, "mean_absolute_difference_in_changes_between_members_as_percent_of_their_mean_size": 1.1}, "CCSD(T) against ωB97M-V": {"on_each_member's_sign": {"agree": 4, "disagree": 0}, "on_each_pair's_order": {"agree": 5, "disagree": 0, "too_close_to_tell": 1}, "mean_difference": -4.6, "mean_absolute_difference_as_percent_of_the_mean_size": 1.5, "mean_absolute_difference_in_changes_between_members_as_percent_of_their_mean_size": 3.5}}}, {"quantity": "the length of the bond that breaks, in Å", "methods_and_checks": ["Relaxed in PBE0-D3(BJ), in the DFT code. On 33 measured gas-phase bond lengths, PBE0-D3(BJ) is off by a mean of 0.009 Å (0.5%), and passes the marks that were set beforehand."], "members": [{"member": "InH2(SH) (Z = H)", "PBE0-D3(BJ)": 2.391}, {"member": "InMe2(SH) (Z = Me)", "PBE0-D3(BJ)": 2.414}, {"member": "InCl2(SH) (Z = Cl)", "PBE0-D3(BJ)": 2.355}, {"member": "In(SH)3 (Z = SH, sulfanyl)", "PBE0-D3(BJ)": 2.378}]}]}